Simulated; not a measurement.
{"title": "Selective deposition: the packing of a layer of Hthd [2,2,6,6-tetramethyl-3,5-heptanedione (enol)] on bare Cu(111)", "series": [{"series": "Selective deposition: a layer of Hthd [2,2,6,6-tetramethyl-3,5-heptanedione (enol)] on each surface", "what_changes": "the surface"}, {"series": "Selective deposition: a layer of each inhibitor on bare Cu(111)", "what_changes": "the inhibitor"}], "layer": "a layer of C₁₁H₁₉O₂ from Hthd, held by O–Cu bonds", "equation": "Hthd → C₁₁H₁₉O₂* + ½ H₂", "notation": "A star marks what is bound to the surface.", "method": {"slab": "The slab was cut from the bulk crystal, with 4 atomic layers. The lowest 2 are held at the bulk's places. Its pattern was then repeated in a wider cell. For this record DFT relaxed all but the 54 held atoms of the slab's 108 (Cu₁₀₈), in a periodic cell of 13.08 by 13.08 Å at 120° (1.48 nm²) that is 27.5 Å high.", "dft": "Plane-wave PAW DFT, with a cutoff of 540 eV (around which the plane waves fade out), a 2×2 mesh of k-points shifted from Γ by 0.5 and 0.5 of a step, Gaussian smearing of 0.2 eV and a dipole correction. Each gas is one molecule in a box, at the same cutoff. Structures were converged on r²SCAN+rVV10's own forces, nearly always to 0.04 eV/Å, and to 0.1 unless a doubt says otherwise, by our optimiser, in which a learned potential only chooses the next point. Each energy is then a single point with a search for lower electronic states, magnetic ones included. The values in optB88-vdW, rev-vdW-DF2 and RPBE are such single points on r²SCAN+rVV10's structures, and not those methods' own minima or saddles. RPBE has no dispersion term, so can put a state that dispersion binds, as it does a large adsorbed molecule, far too high.", "form": "Its form is the product of a first reaction on the clean face: scission of its O–H bond. Our rule on r²SCAN+rVV10's rates picked it as the likeliest to last, of the forms that were calculated. The hydrogen that it leaves on the face is taken to go as H₂, with no barrier calculated. The fragment may well go on to lose more, which this layer leaves out.", "search": "Molecules were added one at a time, from 309 starts in all, which the potential PET-MAD (PET-MAD-S 1.6, learned from r²SCAN without spin), with D3(BJ) added, relaxed and ranked. The molecules could change their sites, and evenly spaced starts were tried too. The best were also annealed from 450 K with a second learned potential. At each listed coverage DFT took a few steps from the best few of each search, and relaxed the lowest. A lower packing may exist."}, "known_errors": ["This method's transition states missed our check against measurements: r²SCAN+rVV10 put 18 of 19, mostly of small molecules on silicon and metals, lower against the gas than experiments do, and was off by 0.38 eV on average (76% of their mean size, or 3.7 decades in a rate at 250 °C), and rev-vdW-DF2 by 0.30 eV (59%). A second check judged r²SCAN+rVV10's mean errors by pass marks that we fixed beforehand. Its measurements are mostly of small molecules, and its desorptions mostly of weakly bound ones, near 200 K. The 55 free-energy barriers to desorption from metals were 22% off, mostly too high, which passes, but is no better than guessing one value for all (rev-vdW-DF2 was 30% off, mostly too low, and misses). Without Au and Ag r²SCAN+rVV10's error is 32%, which would miss. The 31 on bare oxides and graphite were 18% off, which passes (rev-vdW-DF2 was 29% off, and misses). The 20 prefactors of desorption were 1.5 decades off, mostly too high, which only just passes, but is no better than guessing one value for all. The 16 free-energy barriers to a first reaction on metals were 26% off, mostly too low, which misses (rev-vdW-DF2 was 26% off, mostly too low, and misses). The 14 free-energy barriers to a layer's decomposition on metals were 51% off, mostly too high, which misses, and is no better than guessing one value for all (rev-vdW-DF2 was 50% off, and misses). The worst was four times too high, in a perfect layer that left its fragments no free site, and 3 more layers gave no value. The 10 chances that a precursor reacts at a collision were 4.2 decades off, too high in 8, which misses, and is no better than guessing one value for all (rev-vdW-DF2 was 4.0 decades off, too high in 8, and misses). About half of those references are our estimates from the dose that saturates a face, whereas the calculation is for its best site. The 12 chances that H₂ or CH₄ reacts at a collision with a metal were 1.6 decades off, too high in 12, which passes (rev-vdW-DF2 was 1.0 decades off, too high in 10, and passes). The 43 full layers' densities were 27% off, which misses. On metals the outcome was right for 42 of 43 molecules that react on heating, and 18 of 27 that leave whole, which misses. Another 5 of its slowest cases hadn't ended. No rate was checked for a precursor of Mo, Ru or Hf, on a native oxide, or for any precursor on a layer.", "Of 30 random early layers that were searched again, twice as hard and from another seed, 28 (nine on conductors) were compared in r²SCAN+rVV10, as the other two had since been given another form. The full layer's count changed in 10 (36%), by one molecule in seven and by two in three, so its density is rough. At the same coverage the mean energy of adding moved by 0.05 eV on average (4% of its mean size), either way. The first molecule's moved by over 0.1 eV in five, and by 0.69 eV (32%) at most.", "Every molecule takes one form, that of the first on the clean face, and counts only if it lies about as close to the face as that. Later reactions, such as further bonds to the face or cross-links, are left out, as are the barriers to adding each molecule. The cell holds a whole number of molecules, so the density comes in steps of 0.67 per nm². A real layer has disorder and gaps that so small a cell can't show.", "Energies are electronic ones, extrapolated to no smearing, with no zero-point, thermal or entropy terms and no spin–orbit coupling. They hold for this slab and coverage, and the slab's size wasn't varied for this case.", "These are calculated steps on ideal slabs, and no forecast of whether or where a film grows, even where the methods agree. A rule that we built on such steps called 22 of 50 published cases of selective deposition rightly (44%), where always saying “no selectivity” gets 25."], "coverages": {"about": "An energy of adding is the equation's, for each molecule that was added since the row before, and is negative where that is favourable. Heights are those of each molecule's top atom above the clean face's four highest heavy atoms. The hidden share and the widest opening (a circle's diameter) are of the molecules' van der Waals spheres, seen from straight above. The spacing is the mean distance to the nearest molecule's foot. Charges are Bader's, for each molecule's largest fragment. All but the energies are r²SCAN+rVV10's.", "in_order": [{"molecules": 0, "per_nm2": 0.0, "dipole_e_Å": 0.01, "work_function_eV": 4.94}, {"molecules": 1, "per_nm2": 0.7, "energy_of_adding_eV": {"r²SCAN+rVV10": -1.0, "rev-vdW-DF2": -0.41, "optB88-vdW": -0.68, "RPBE": 1.52}, "bonds_to_the_face": {"O–Cu": {"for_each_molecule": 4.0, "mean_Å": 2.15}}, "heights_Å": [5.7], "spacing_Å": 13.1, "hidden_share": 0.37, "widest_opening_Å": 7.9, "charge_e": -0.78, "dipole_e_Å": 0.95, "work_function_eV": 3.8}, {"molecules": 2, "per_nm2": 1.3, "is": "the full layer", "bonds_to_the_face": {"O–Cu": {"for_each_molecule": 4.0, "mean_Å": 2.15}}, "heights_Å": [5.8, 5.8], "spacing_Å": 6.6, "hidden_share": 0.73, "widest_opening_Å": 2.8, "charge_e": -0.82, "dipole_e_Å": 1.37, "work_function_eV": 3.3}, {"molecules": 3, "per_nm2": 2.0, "is": "one more than the full layer", "bonds_to_the_face": {"O–Cu": {"for_each_molecule": 3.0, "mean_Å": 2.11}}, "heights_Å": [5.8, 5.9, 6.3], "spacing_Å": 4.1, "hidden_share": 0.94, "widest_opening_Å": 2.6, "charge_e": -0.79, "dipole_e_Å": 1.41, "work_function_eV": 3.25}]}, "full_layer": {"criterion": "By our own criterion the layer is full once further molecules would each gain over 0.5 eV less than the first, on average. That is the least limit that we use.", "molecules": 2, "per_nm2": 1.3, "count_by_each_method_among_the_listed_coverages": {"r²SCAN+rVV10": 2, "rev-vdW-DF2": 2, "optB88-vdW": 2, "RPBE": 2}}, "values": [{"quantity": "the energy of adding the first molecule", "eV": {"r²SCAN+rVV10": -1.0, "rev-vdW-DF2": -0.41, "optB88-vdW": -0.68, "RPBE": 1.52}, "agreement": "The slab's 3 methods with dispersion agree on the sign, and span 0.59 eV, or 59% of r²SCAN+rVV10's value. RPBE, without dispersion, has the opposite sign to r²SCAN+rVV10."}, {"quantity": "the mean energy of adding a molecule, up to the full layer", "eV": {"r²SCAN+rVV10": -0.92, "rev-vdW-DF2": -0.38, "optB88-vdW": -0.7, "RPBE": 1.65}, "agreement": "The slab's 3 methods with dispersion agree on the sign, and span 0.54 eV, or 59% of r²SCAN+rVV10's value. RPBE, without dispersion, has the opposite sign to r²SCAN+rVV10."}], "notes": ["On a 3×3 mesh of k-points, r²SCAN+rVV10 moves the first molecule's energy by +0.01 eV (1%).", "On a 3×3 mesh of k-points, r²SCAN+rVV10 moves the full layer's mean energy by -0.02 eV (2%)."], "structure": {"about": "The full layer as r²SCAN+rVV10 relaxed it, in Å, without the hydrogens on carbon. The vacuum lies along +z.", "cell_in_the_plane": [[13.08, 0.0], [-6.54, 11.33]], "molecules": ["C -0.53 5.10 15.73; C -1.79 5.96 15.91; C -1.54 7.38 15.39; C -2.13 6.04 17.40; C -2.90 5.31 15.07; O -2.75 5.34 13.80; C -3.99 4.69 15.69; C -4.98 3.93 15.07; O -5.08 3.79 13.79; C -6.00 3.16 15.91; C -7.41 3.52 15.43; C -5.91 3.47 17.41; C -5.74 1.67 15.70", "C -3.02 11.53 15.69; C -4.41 12.14 15.91; C -4.44 13.59 15.42; C -4.73 12.13 17.41; C -5.42 11.35 15.08; O -5.22 11.35 13.80; C -6.46 10.66 15.70; C -7.47 9.92 15.07; O -7.64 9.93 13.80; C -8.40 9.01 15.88; C -9.85 9.23 15.43; C -8.31 9.26 17.39; C -7.98 7.56 15.59"], "atoms_of_the_face_that_they_are_bonded_to": "Cu -1.40 5.03 12.18; Cu 0.70 1.29 12.17; Cu 7.22 5.05 12.16; Cu -5.80 10.01 12.19; Cu 9.47 3.72 12.18; Cu -3.66 6.33 12.17; Cu 11.58 0.01 12.17; Cu 5.03 8.73 12.16"}, "run_times": ["search for a layer's packing with the learned potential PET-MAD and D3(BJ), 4 runs (140 to 236 atoms): 618 to 1,879 s each on 32 vCPUs (AMD EPYC).", "r²SCAN+rVV10 relaxation, with the learned potential PET-MAD choosing the steps, 3 runs (108 to 140 atoms): 101 to 354 s each on 16 vCPUs (AMD EPYC).", "r²SCAN+rVV10 single point, with a search for lower electronic states, 6 runs (108 to 204 atoms): 689 to 2,202 s each on 16 vCPUs (AMD EPYC, Intel Xeon).", "anneals by molecular dynamics, and relaxations with a learned potential, and not DFT, 3 runs (140 to 204 atoms): 147 to 158 s each on one shared H100.", "r²SCAN+rVV10 start of a relaxation, with the learned potential PET-MAD choosing the steps, 15 runs (140 to 204 atoms): 148 to 558 s each on 16 vCPUs (AMD EPYC, Intel Xeon).", "r²SCAN+rVV10 relaxation of a molecule in the DFT code, with the learned potential PET-MAD choosing the steps (33 atoms): 61 s on 16 vCPUs (Intel Xeon).", "r²SCAN+rVV10 single point of a molecule in the DFT code, with a search for lower electronic states (33 atoms): 50 s on 16 vCPUs (AMD EPYC).", "r²SCAN+rVV10 relaxation of a molecule in the DFT code, with the learned potential PET-MAD choosing the steps (2 atoms): 11 s on 8 vCPUs (AMD EPYC).", "r²SCAN+rVV10 single point of a molecule in the DFT code, with a search for lower electronic states (2 atoms): 20 s on 8 vCPUs (AMD EPYC).", "search for a layer's weakest molecule with the learned potential PET-MAD and D3(BJ) (172 atoms): 45 s on 16 vCPUs (Intel Xeon).", "rev-vdW-DF2 single point, with a search for lower electronic states, 4 runs (108 to 204 atoms): 533 to 843 s each on 16 vCPUs (AMD EPYC).", "optB88-vdW single point, with a search for lower electronic states, 4 runs (108 to 204 atoms): 463 to 1,516 s each on 16 vCPUs (AMD EPYC, Intel Xeon).", "RPBE single point, with a search for lower electronic states, 4 runs (108 to 204 atoms): 474 to 600 s each on 16 vCPUs (AMD EPYC).", "rev-vdW-DF2 single point of a molecule in the DFT code, with a search for lower electronic states (33 atoms): 84 s on 16 vCPUs (Intel Xeon).", "optB88-vdW single point of a molecule in the DFT code, with a search for lower electronic states (33 atoms): 25 s on 16 vCPUs (AMD EPYC).", "RPBE single point of a molecule in the DFT code, with a search for lower electronic states (33 atoms): 21 s on 16 vCPUs (AMD EPYC).", "rev-vdW-DF2 single point of a molecule in the DFT code, with a search for lower electronic states (2 atoms): 18 s on 8 vCPUs (AMD EPYC).", "optB88-vdW single point of a molecule in the DFT code, with a search for lower electronic states (2 atoms): 16 s on 8 vCPUs (AMD EPYC).", "RPBE single point of a molecule in the DFT code, with a search for lower electronic states (2 atoms): 9 s on 8 vCPUs (AMD EPYC).", "r²SCAN+rVV10 single point, with a search for lower electronic states, 3 runs (108 to 172 atoms): 774 to 2,092 s each on 32 vCPUs (AMD EPYC, Intel Xeon)."]}